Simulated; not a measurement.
{"formula": "Sr2AgAu3Bi4", "space_group": "P-4m2", "property": "optical response and colour of a metal", "method": {"name": "r²SCAN+rVV10", "program": "dft", "known_error": "In our tests on 21 metals, its reflectance near 633 nm missed the measured one by 4 percentage points in the median, but by 19 to 28 in copper, TiN and AuAl₂, and in an earlier test by 38 in VN."}, "notes": ["The spectrum is that of independent particles, without local fields or spin–orbit coupling. The free electrons' damping isn't calculated, but taken as 0.1 eV. The transitions between bands are smeared by 0.1 eV, and their lifetimes, which would smooth peaks and dips, are left out.", "A reflectance is a flat surface's at normal incidence, and the colour is that of its mirror reflection in daylight. They and ε are means over polarisations. The film is free-standing and has that mean ε, and the sunlight is AM1.5G. The sphere is far smaller than the wavelength, and a value for a range is a mean over photon energy.", "r²SCAN+rVV10 puts the filled d bands of Au too high, so any transitions from them begin too low, in a true metal by some tenths of an eV.", "The lowest plasmon is taken as the first energy at which ε₁ rises through zero with an ε₂ under 2, or under 5 if that zero is sharp. The strongest peak of energy loss can lie far higher. Over 8 eV ε₁ often grazes zero, so the plasmon can be many eV wide, and another zero could have counted. Its energy hasn't been tested against measurement."], "structure": {"cell": {"a": 4.762, "c": 12.18}, "sites": [["Sr", "2g", 0, 0.5, 0.239], ["Ag", "1a", 0, 0, 0], ["Au", "1b", 0.5, 0.5, 0], ["Au", "2g", 0, 0.5, 0.6434], ["Bi", "1c", 0.5, 0.5, 0.5], ["Bi", "1d", 0, 0, 0.5], ["Bi", "2g", 0, 0.5, 0.8667]], "relaxed_in": "r²SCAN+rVV10", "starting_structure": "a calculated one from the Alexandria database"}, "values": {"unscreened_plasma_energy_of_free_electrons_eV": 3.85, "least_unscreened_plasma_energy_over_polarisations_eV": 2.45, "polarisation_of_plasmon_and_onset": "across c", "lowest_plasmon_eV": 11.21, "interband_onset_eV": null, "reflectance_percent": {"450 nm": 47, "550 nm": 49, "633 nm": 51, "650 nm": 51}, "permittivity_at_633_nm": {"ε1": 2.7, "ε2": 21}, "interband_ε2": {"0.5 eV": 19, "0.75 eV": 11, "1 eV": 19, "1.25 eV": 20, "1.5 eV": 19, "2 eV": 20, "3 eV": 15, "5 eV": 6.1}, "colour_CIELAB": {"L*": 76, "a*": 1, "b*": 1, "C*": 2}, "sunlight_absorbed_by_an_opaque_piece_percent": 48, "daylight_through_a_10_nm_film_percent": 25, "width_of_hyperbolic_range_eV": 0.0, "absorption_of_a_small_sphere_in_water_um2_per_um3": {"400 to 700 nm": 15, "700 to 1350 nm": 5.7}, "mean_interband_ε2_from_800_to_2500_nm": 17}, "ground_state": {"method": "r²SCAN+rVV10", "program": "dft", "energy_above_hull_meV_per_atom": 76, "magnetic_order": "none"}, "notes_on_the_results": {"notes": ["The free electrons' plasma energy is 3.85 eV (4.4 across c and 2.4 along c). The plasmon is given for light polarised across c, where the crystal conducts best. That polarisation's ε₁ first rises through zero at 0.84 eV, but with an ε₂ of 19 that is too damped to count as a plasmon. The lowest zero that is sharp, or has little loss, is the plasmon at 11.21 eV.", "Up to 8 eV, the mean ε₂ of the transitions between bands has a local peak of 22 at 1.8 eV. For light polarised across c, the ε₂ of the transitions between bands is already over 1 at 0.3 eV, the lowest energy that is looked at, so no onset is given. A clear window, in which it stays under 1 just above the plasmon, is looked for only where the plasmon lies under 5 eV.", "At 633 nm, by axis, ε is 2.7 + 15i across c and 2.8 + 33i along c. Depending on the polarisation, it reflects 46% across c and 60% along c, a contrast of 14 points.", "The absorption of a small sphere of it in water has no strong, clear peak between 0.5 and 5 eV, but rises to 86 μm² per μm³ by 5 eV. The sphere's plasmon needs ε₁ near −3.5 and a small ε₂.", "From 2.07 eV to 3.29 eV, ε₁ is negative for one polarisation and positive for another, and that is the widest of several such stretches. But to count as hyperbolic it has to be larger in size than ε₂ in both, and no such range is 0.05 eV wide. Within that stretch it comes nearest at 2.86 eV, where ε is 2.1 + 14i across c and −2.6 + 18i along c."]}, "run_times": {"this_property": ["r²SCAN+rVV10 single point with independent-particle optics (10 atoms, 256 k-points, 128-point k-mesh for the optics, 165 bands, k·p interpolation between the k-points): 3.0 min on 4 vCPUs (AMD EPYC)."]}}